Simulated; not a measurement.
{"property": "how strain changes a point defect's energies", "host": "fcc Pt", "formula": "Pt", "defect": "P on a site of Pt", "symbol": "P_Pt", "method": "Plane-wave PAW DFT, in a supercell of 108 sites with 6×6×6 k-points, Methfessel–Paxton smearing of 0.2 eV and the defect's own symmetry, at 0 K and without vibrations, dispersion or spin–orbit coupling. It started on that site and was rattled and relaxed, and no other site was searched. PBEsol relaxed the atoms to 0.005 eV/Å without strain, and to 0.01 at each strain of the series. r²SCAN and RPBE each moved the atoms again, without strain. Each method has its own lattice and elastic constants, and its cutoff's middle is 390 eV in PBEsol, 570 eV in r²SCAN and 390 eV in RPBE. Each relaxed cell was searched for lower electronic states of that symmetry. A strained one starts from the unstrained structure and magnetic order, so another form may come lower under strain. Dipoles come from the stress less the perfect supercell's, averaged over the defect's own symmetry.", "known_error": "On about 4×4×4 k-points the main method (PBEsol, or RPBE in Fe, Co and Ni) missed 63 measured volumes of solutes and vacancies in elemental metals by just over 25% of their mean size on average, with every clear sign right, which narrowly fails a mark that was set beforehand. It was worst in iron and for both vacancies that were checked, whose contractions came out about twice the measured ones. No compound was checked. The series' departures from straight lines depend on the k-mesh, and are unsure.", "definitions": "Strain and stress are positive in tension. The conventional cell's a lies along x and its b in the plane of x and y, and tensors are listed as xx, yy, zz, yz, xz and xy. The elastic dipole is minus the formation energy's slope in the strain, with the atoms' chemical potentials fixed. The relaxation volume is that energy's slope in the pressure, where 1 Å³ is 6.24 meV/GPa. It's the crystal's change of volume at a fixed number of sites. An atom's listed neighbours are only its nearest, and may leave out bonds that are over about a tenth longer. Under biaxial strain the crystal is a film on the named plane with a free face, and under uniaxial stress a bar along the named direction with free sides, both by linear elasticity. Slopes are for the printed orientation under each equivalent plane or direction. The series takes at each sign the one that lowers the energy most, as if the defect could turn.", "notes": ["r²SCAN has no value for the defect, since the perfect supercell fell into another electronic state."], "host_crystal": {"space_group": "Fm-3m", "a_b_c_Å": {"PBEsol": [3.918, 3.918, 3.918], "r²SCAN": [3.94, 3.94, 3.94], "RPBE": [3.992, 3.992, 3.992]}, "volume_per_atom_Å3": {"PBEsol": 15.03, "r²SCAN": 15.29, "RPBE": 15.91}, "bulk_modulus_GPa": {"PBEsol": 288, "r²SCAN": 272, "RPBE": 231}, "elastic_constants_in_PBEsol_GPa": {"C11": 359, "C12": 253, "C44": 76}}, "structure_in_PBEsol": {"point_group_within_0.04_Å": "4mm", "in_words": "One P has 4 Pt at 2.42 Å and 4 Pt at 2.77 Å, and lies 0.55 Å from a site of Pt, which in the perfect crystal has 12 neighbours at a mean 2.77 Å.", "nearest_atoms_Å": ["P 0.00 0.00 0.00", "Pt 1.96 1.42 0.00", "Pt -1.96 1.42 0.00", "Pt 0.00 1.42 1.96", "Pt 0.00 1.42 -1.96", "Pt 1.92 -0.57 1.92", "Pt 1.92 -0.57 -1.92", "Pt -1.92 -0.57 1.92", "Pt -1.92 -0.57 -1.92"]}, "Bader_charges_and_volumes_in_PBEsol": "P +0.43 e and 11.9 Å³", "elastic_dipole_eV": {"PBEsol": [-0.7, 2.4, -0.7, 0.0, 0.0, 0.0], "RPBE": [0.5, 3.2, 0.5, 0.0, 0.0, 0.0]}, "relaxation_volume_Å3": {"PBEsol": 0.2, "RPBE": 1.0}, "slopes_of_the_formation_energy": {"meV_per_%_of_biaxial_strain": {"(1 1 1), (1 -1 -1), (1 1 -1), (1 -1 1)": {"PBEsol": -2, "RPBE": -10}}, "meV_per_%_of_strain_under_uniaxial_stress": {"[1 0 0], [0 0 1]": {"PBEsol": 14, "RPBE": 10}, "[0 1 0]": {"PBEsol": -30, "RPBE": -27}}}, "agreement_of_the_methods": "Each of the defect's volumes and slopes has 2 methods. Of the 4 that aren't close to zero, they agree on every sign, and their range is a median 53% of the largest size.", "series_in_PBEsol": {"hydrostatic_pressure": {"volume_change_%": [-1.5, 0.0, 1.5], "pressure_GPa": [4.5, 0.0, -4.13], "defect": {"change_in_formation_energy_meV": [-2, 0, -11], "mean_distance_from_P_to_its_4_nearest_Pt_Å": [2.427, 2.417, 2.409]}}, "biaxial_strain_on_(1 1 1)_unless_another_is_named": {"strain_%": [-2.0, -1.0, 0.0, 1.0, 2.0], "stress_GPa": [-8.05, -3.65, 0.0, 3.17, 6.1], "volume_change_per_unit_strain": 0.78, "defect": {"change_in_formation_energy_meV": [-92, -31, 0, -36, -98], "mean_distance_from_P_to_its_4_nearest_Pt_Å": [2.459, 2.442, 2.417, 2.419, 2.402]}}, "uniaxial_stress_along_[1 0 0]_unless_another_is_named": {"strain_%": [-1.0, 0.0, 1.0], "stress_GPa": [-1.44, 0.0, 1.56], "volume_change_per_unit_strain": 0.17, "defect": {"direction": ["[1 0 0]", null, "[0 1 0]"], "change_in_formation_energy_meV": [-19, 0, -39], "mean_distance_from_P_to_its_4_nearest_Pt_Å": [2.421, 2.417, 2.421]}}}, "run_times": ["PBEsol relaxation, in the DFT code (108 atoms): 67 s on 32 vCPUs (AMD EPYC).", "PBEsol relaxation and search for lower states of the perfect supercell, in the DFT code (108 atoms): 134 s on 32 vCPUs (AMD EPYC).", "PBEsol relaxation and search for lower states, in the DFT code (108 atoms): 660 s on 32 vCPUs (AMD EPYC).", "PBEsol relaxations and searches for lower states under strain of the perfect supercell, in the DFT code, 4 runs (108 atoms): 250 to 913 s each on 32 vCPUs (AMD EPYC).", "PBEsol relaxations and searches for lower states under strain, in the DFT code, 3 runs (108 atoms): 722 to 4,163 s each on 32 vCPUs (AMD EPYC, Intel Xeon).", "PBEsol relaxations and searches for lower states under strain, in the DFT code, in which at least one calculation stopped for want of memory (108 atoms): 683 s on 32 vCPUs (Intel Xeon).", "r²SCAN relaxation and search for lower states of the perfect supercell, in the DFT code (108 atoms): 487 s on 32 vCPUs (Intel Xeon).", "r²SCAN relaxation and search for lower states, in the DFT code (108 atoms): 3,585 s on 32 vCPUs (AMD EPYC 9755).", "RPBE relaxation and search for lower states of the perfect supercell, in the DFT code (108 atoms): 155 s on 32 vCPUs (AMD EPYC).", "RPBE relaxation and search for lower states, in the DFT code (108 atoms): 865 s on 32 vCPUs (AMD EPYC)."]}